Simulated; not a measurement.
{"formula": "Na2YScTe4", "space_group": "P2/m", "property": "refractive index and optical absorption", "method": {"name": "r²SCAN+rVV10 by independent particles, moved to HSE06's gap, without excitons, local fields, phonons or spin–orbit coupling", "program": "dft", "known_error": "In our tests on 54 crystals with direct gaps over 1.2 eV, it missed the refractive index measured below the gap by 3% on average, while Abbe numbers were about a quarter too high, and absorption near the edge was often only half the measured."}, "notes": ["If p, d or f levels of Te form a band edge, spin–orbit coupling mixes them, which can brighten a weak or forbidden transition, though not one that parity forbids, and can shrink the spread between polarisations.", "The onsets share the error of HSE06's gap. In our tests on 150 semiconductors to which it gave 1 to 4 eV, HSE06 missed the measured gap by 0.3 eV on average, and was up to about 1 eV too narrow in ionic ones.", "The remaining notes are on the crystal's structure and ground state.", "Without spin–orbit coupling, a narrow gap in r²SCAN+rVV10 of a compound of Sb, Te, Hg or Tl can be too wide as well as too narrow.", "With spin–orbit coupling a gap in r²SCAN+rVV10 is usually too narrow, so it needn't be nearer the real one than the gap without."], "caution": "Some of these results are doubtful; see the notes after them.", "structure": {"cell": {"a": 7.464, "b": 4.309, "c": 7.822, "beta": 108.53}, "sites": [["Na", "1a", 0, 0, 0], ["Na", "1e", 0.5, 0.5, 0], ["Y", "1f", 0, 0.5, 0.5], ["Sc", "1g", 0.5, 0, 0.5], ["Te", "2m", 0.2542, 0, 0.7324], ["Te", "2n", 0.2679, 0.5, 0.2739]], "relaxed_in": "r²SCAN+rVV10", "starting_structure": "a calculated one from the Alexandria database"}, "values": {"refractive_index_at_long_wavelengths": 2.69, "electronic_permittivity": 7.25, "refractive_index_at_589_nm": 3.18, "refractive_index_at_589_nm_by_polarisation": {"perpendicular to the ab plane": 2.84, "along b": 3.32, "along a": 3.35}, "birefringence_at_long_wavelengths": 0.219, "birefringence_at_589_nm": 0.518, "abbe_number": null, "onset_of_direct_absorption_at_1_per_μm_eV": 2.26, "onset_above_band_gap_eV": 0.66, "onset_of_direct_absorption_at_10_per_μm_eV": 2.47, "direct_absorption_at_589_nm_per_μm": 0.52, "efficiency_of_an_ideal_solar_cell_0.5_μm_thick_by_direct_absorption_percent": 15.3}, "ground_state": {"method": "r²SCAN+rVV10", "program": "dft", "energy_above_hull_meV_per_atom": 8, "magnetic_order": "none"}, "notes_on_the_results": {"notes": ["Every transition is moved up by 0.44 eV, which makes the least direct gap 1.59 eV, as in HSE06. That is also its band gap.", "The transition across r²SCAN+rVV10's least direct gap, at Γ, is weak: its Kane energy 2|p|²/m is 0.05 eV, as a mean over polarisations. That is summed over the 2 transitions within about 0.03 eV of the lowest. The first transition at that point whose mean Kane energy is 1 eV or more lies 0.67 eV higher.", "Direct absorption that is under 1 per μm, but can still matter in a thick piece, begins at the least direct gap of 1.59 eV.", "Some polarisation reaches 1 per μm at 1.99 eV, and at 2.56 eV all of them do, a spread of 0.58 eV. The first polarisation lies along b and the last perpendicular to the ab plane, 90° apart.", "Up to 9 eV, the mean ε₂, smoothed by 0.1 eV, has peaks of 11 at 3.0 eV, 7.8 at 4.3 eV, 8.3 at 5.2 eV and 7.7 at 7.0 eV.", "Light of 589 nm lies above the direct gap, so the index there is the real part of a complex one, which we haven't tested and which can change fast with the wavelength. The mean index rises by 0.5820 from 656 to 486 nm, for an Abbe number of 3.7, which doesn't count, since the crystal absorbs at or near those wavelengths.", "Sunlight (AM1.5G) offers 25.7 mA/cm² above the band gap of 1.59 eV, of which a film 500 nm thick on a mirror, with no reflection at its front, absorbs 13.0. With only the radiative loss of a perfect absorber with that gap, a film's efficiency would be 15.3%.", "Spin–orbit coupling, which is left out, narrows the least direct gap by 0.31 eV, and may move the onsets by as much. The absorption at 589 nm could then be much stronger. A solar cell's efficiency could be far from this one."]}, "run_times": {"this_property": ["HSE06 single point with band energies (8 atoms, 72 k-points, bands at 4 k-points): 18 s on 16 vCPUs (Intel Xeon).", "r²SCAN+rVV10 single point with independent-particle optics (8 atoms, 80 k-points, 105 bands, k·p interpolation between the k-points): 65 s on 4 vCPUs (Intel Xeon).", "r²SCAN+rVV10 single point with independent-particle optics (8 atoms, 80 k-points, 1 k-point for the optics, 24 empty bands): 33 s on 4 vCPUs (Intel Xeon).", "Together these used 11 vCPU-minutes."]}}